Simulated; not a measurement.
{"fragment": "SiF3I", "formula": "SiF3I", "face": "C54-TiSi₂(131)", "about": "Part of a network of reactions for the thermal atomic layer deposition of TiSi2 on itself. The slab was cut from the crystal at rev-vdW-DF2's lattice (a = 4.805, b = 8.267, c = 8.541 Å), and is 7.5 Å thick, with its lowest 50% of atoms held and Si and Ti outermost. In rev-vdW-DF2 its surface energy is 10% above that of the lowest face that was tried, (111), at chemical potentials midway between those of the film's equilibria with its two neighbouring solids. In rev-vdW-DF2's tests of this slab with Cl, CO and an adatom, a finer k-mesh than the energies' moved an energy of adsorption by up to 0.01 eV (0.8%), a wider cell (where the site was the same) by 0.008 eV (0.5%), and more held layers by 0.01 eV (0.7%), where the percentages are of those energies' mean size. By rev-vdW-DF2's static energies this ending would take up more Si even at the film's Si-poor limit, so a lone fragment here binds to a face that would probably be partly covered. The film is taken to be this form of the crystal, though it may grow in another, or be amorphous.", "method": "Plane-wave PAW DFT. rev-vdW-DF2 made the structures and vibrations, from starts that learned potentials proposed, and r²SCAN+rVV10, optB88-vdW and RPBE are single points on those structures. optB88-vdW is close kin to rev-vdW-DF2, so their agreement shows little, and RPBE has no dispersion, so it binds large fragments too weakly. A star marks what is adsorbed. Each fragment is alone in its cell on a clean face, where a film that grows is crowded and rough. Energies are electronic, with no zero-point energy unless they say so. The slab is Ti24Si48, with its lowest 36 atoms held, in a cell of 1.11 nm² by 25 Å, with a dipole correction. Its k-mesh is 2×2 shifted for structures and 3×3 shifted for energies, which are extrapolated from a Gaussian smearing of 0.2 eV. Each energy had a search for lower electronic states. rev-vdW-DF2's also tested for a magnet, and the other methods have spin only where it found one. Free molecules and solids were relaxed in rev-vdW-DF2 too, in cells and meshes of their own, and each method has one cutoff for them and the slab. Atoms count as bonded within 1.22 times the sum of their covalent radii plus 0.1 Å, and hollows of different stacking aren't told apart. Wavenumbers are with the slab held still, so by the reduced mass the stretch of a bond to one of its atoms is too low, by up to about half where that atom is much the lighter.", "search": "The learned potential PET-MAD relaxed 112 starts, which were made by bringing the free molecule down onto the face, so a form that lies behind a barrier isn't among them. It then tried 96 changes to the lowest. Another learned potential relaxed 144 more starts. DFT relaxed 5 of the proposed structures.", "known_errors": ["Against 9 binding energies of H, O and small molecules on Ru, Rh and Ir, derived from measurements, the mean absolute error was 0.33 eV (29% of the mean size) in rev-vdW-DF2, 0.49 (43%) in r²SCAN+rVV10, 0.33 (29%) in optB88-vdW and 0.29 (25%) in RPBE. In rev-vdW-DF2, all of them were too strong. RPBE's error is mostly that of NH₃ and two alkanes, which it binds too weakly or not at all. In rev-vdW-DF2, 7 differences between them of over 0.2 eV (0.61 on average) were 25% off, and 100% had the right sign. So rev-vdW-DF2 missed our pass mark (0.2 eV and 25%, with differences under 50% off and 85% right in sign). Trends between faces are barely tested. No measured case had a halogen, a precursor or a large ligand, or was on Mo or a compound.", "A random 75 early fragments were searched again, about three times as hard and from another seed. In rev-vdW-DF2 that found a state over 0.1 eV lower (3% of a mean formation energy) in 6 of them, by at most 0.8 eV. The larger ones among them had had about 50 to 65 starts on PET-MAD, where later ones have 112."], "first_starts_that_became_something_else_on_PET-MAD": {"SiF3* + I*": 10}, "adsorption_energy_eV": {"reaction": "SiF3I(g) → SiF3I*", "rev-vdW-DF2": -0.88, "r²SCAN+rVV10": -0.95, "optB88-vdW": -0.96, "RPBE": -0.02, "range": "0.94 eV, 134% of their mean size (0.08 eV without RPBE)", "signs": "too near zero to tell"}, "formation_energy_eV": {"reaction": "3 HF(g) + SiH4(g) + HI(g) → SiF3I* + 4 H2(g)", "rev-vdW-DF2": -5.3, "r²SCAN+rVV10": -5.68, "optB88-vdW": -5.56, "RPBE": -4.0, "range": "1.68 eV, 33% of their mean size (0.38 eV without RPBE)", "signs": "agree"}, "desorption": {"about": "Whole, by detailed balance with an ideal gas, assuming that every collision sticks with no barrier, on 15 sites a nm². It may react sooner. The adsorbate's atoms vibrate harmonically on a rigid slab, with imaginary modes and those under 50 cm⁻¹ raised to that, which understates the entropy of what is loosely bound.", "°C": [200, 300, 400], "rev-vdW-DF2_zero_point_change_on_adsorbing_eV": 0.0, "free_energy_of_adsorption_at_10_Pa_eV": {"rev-vdW-DF2": [0.36, 0.6, 0.84], "r²SCAN+rVV10": [0.29, 0.54, 0.78], "optB88-vdW": [0.27, 0.52, 0.76]}, "log10_rate_constant_per_s": {"rev-vdW-DF2": [7.6, 9.0, 10.0], "r²SCAN+rVV10": [6.9, 8.4, 9.5], "optB88-vdW": [6.7, 8.3, 9.4], "range": [0.9, 0.7, 0.6]}, "unbound_at_this_structure_or_too_weakly_bound_for_a_rate_in": ["RPBE"]}, "in_rev-vdW-DF2": {"bonded": "F to 1 Ti; I to 1 Ti", "bonds_to_the_slab_Å": {"F1–Ti(s)": [2.31], "I5–Ti(s)": [2.96]}, "own_bonds_Å": {"F1–Si2": 1.63, "Si2–F3": 1.58, "Si2–F4": 1.58, "Si2–I5": 2.46}, "bader_charge_e": -0.12, "bader_charges_e": {"F1": -0.88, "Si2": 2.83, "F3": -0.85, "F4": -0.83, "I5": -0.39}, "work_function_eV": {"clean": 4.38, "with_it": 4.07}, "d_band_centre_of_the_bonded_atoms_when_clean_eV": 0.95, "largest_move_of_a_slab_atom_Å": 0.07, "wavenumbers_cm-1": "26 35 41 57 65 102 152 155 180 270 311 419 735 874 952", "poses_and_their_eV_above_it_on_the_structures_mesh": [["F to 1 Ti; I to 1 Ti", 0.0], ["F to 1 Ti; I to 1 Ti", 0.04], ["F to 1 Ti; I to 1 Ti", 0.12], ["I to 1 Ti", 0.13]], "structure_Å": "F1 0.00 0.00 2.22; Si2 -0.57 -1.21 3.15; F3 0.44 -2.41 3.01; F4 -0.49 -0.63 4.62; I5 -2.92 -1.83 2.74; Ti(s) 0.44 0.41 0.00; Ti(s) -3.19 -2.82 -0.04"}, "run_times": ["a search for a fragment's poses with the learned potential PET-MAD (77 atoms): 592 s on 16 vCPUs (AMD EPYC).", "relaxations with a learned potential, and not DFT (77 atoms): 13 s on one shared H100.", "rev-vdW-DF2 relaxation of a slab, 6 runs (72 to 77 atoms): 31 to 486 s each on 16 vCPUs (AMD EPYC, Intel Xeon).", "rev-vdW-DF2 single point on a slab, with a search for lower electronic states, 3 runs (72 to 77 atoms): 14 to 344 s each on 16 vCPUs (AMD EPYC).", "r²SCAN+rVV10 single point on a slab, with a search for lower electronic states, 2 runs (72 to 77 atoms): 104 to 138 s each on 16 vCPUs (AMD EPYC, Intel Xeon).", "optB88-vdW single point on a slab, with a search for lower electronic states, 2 runs (72 to 77 atoms): 31 to 52 s each on 16 vCPUs (AMD EPYC).", "RPBE single point on a slab, with a search for lower electronic states, 2 runs (72 to 77 atoms): 33 to 40 s each on 16 vCPUs (AMD EPYC, Intel Xeon).", "rev-vdW-DF2 force constants of an adsorbate by finite differences in the DFT code (77 atoms): 1,210 s on 16 vCPUs (Intel Xeon)."]}